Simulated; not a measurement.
{"property": "capture of carriers at a defect's level", "host": "monoclinic ZrO₂", "formula": "ZrO2", "space_group": "P2_1/c", "defect": "a vacancy of Zr", "symbol": "v_Zr", "level": "(-2/-3)", "method": "Every value is calculated by DFT, and not measured, in our plane-wave PAW DFT code. Each is under its method's name: the screened hybrid HSE06; DD-r²SCAN, which is r²SCAN with a share of 1/ε∞ = 0.206 of unscreened exact exchange; the middle-range hybrid HISS; or plain r²SCAN, whose gap is too narrow. The cell has 144 sites, on r²SCAN's lattice, with one mean-value k-point and smooth cutoffs centred on 510 eV (HSE06 and HISS) and 540 eV (DD-r²SCAN and r²SCAN). Each charge's start came from a search of many sites, shapes and spins in r²SCAN and HSE06, on an earlier build. HSE06 relaxed those starts. To find two states that a downhill path joins, one charge's structure is then given the other charge and relaxed. Each method relaxed both states at those spins, and followed each along the line through the minima, with closed shells kept unpolarised. Lower electronic states were searched for at both minima's structures, and not at the other points. The points take a looser SCF tolerance than the default, which moved a test's energy by under 0.2 meV. Where the carrier leaves its orbital on the defect, the difference of the two curves is extended as a straight line. Levels have Kumagai and Oba's correction (Phys. Rev. B 89, 195205), and count from that method's own band edges. The ions beyond the cell are added, as a second vibration that a point charge displaces, to the relaxation energies, Huang–Rhys factors, light, barriers and cross-sections. Cross-sections follow Alkauskas, Yan and Van de Walle (Phys. Rev. B 90, 075202), on each method's anharmonic curves. All take HSE06's electron–phonon coupling with the bands within 26 meV of the edge, uncorrected for the cell's charge, and a point charge's Sommerfeld factor at HSE06's harmonic mean mass. That analysis is by our own code. There is no spin–orbit coupling, dispersion term, vibrational entropy or narrowing of the gap by vibrations.", "lab_check": {"result": "This kind missed most of the marks that were set before it was compared with measurements. Only its levels passed. The figures are HSE06's, mostly for Si, Ge and GaN, and no gate oxide or silicon nitride was checked.", "levels": "Passed in HSE06 and DD-r²SCAN, and missed in the other two. 55 of 57 were found, and missed by 0.13 eV on average (10% of the gap), and by up to 0.67. DD-r²SCAN's missed by 0.13, HISS's by 0.18 and r²SCAN's by 0.28. Differences within a host missed by 0.14 eV, which is 90% of their mean size, though those over 0.2 eV had the right sign in 93% of pairs. The only three in oxides (Ga₂O₃ and ZnO) were all about 0.4 eV too shallow (34 to 71% of their depth). HSE06's gaps of GaN and AlN are 8% too narrow, and the other hybrids' 5 to 16% too wide. Oxides' gaps may be further off.", "relaxation_energies": "Missed. 20 were too large by 0.17 eV on average (53% of the measured mean), as an offset and not a factor, and the other hybrids' were larger still. In GaN about 0.07 eV of that comes from how the measured ones are defined. Changes within a host were good to 28%, and those over 0.1 eV had the right sign in 96% of pairs. Ten phonon energies were 37% too low, largely as they leave out the ions beyond the cell.", "light": "Missed. All 16 energies were too low, by 0.45 eV on average (17%; DD-r²SCAN's missed by 12% and HISS's by 11%) and by up to 1.3 in ZnO, though changes over 0.2 eV within a host all had the right sign. Ten widths in GaN were within 11% on average, but their order was unreliable.", "cross_sections": "Missed badly. 30 of 44 got a value. The 16 that release under three times their relaxation energy were off by a median factor of 10, and by up to 10⁵. The other 14 were off by a median factor of about 6,000, and by up to 10¹⁰ or more, nearly all too low, as were all 7 at attractive centres.", "barriers": "Missed. The cross-sections' own had a value for only 11, which missed by 0.02 eV on average, or as much as their size. Of the 16 classical barriers on the curves, 8 were under 0.1 eV, and the rest were 0.12 to 2.3 eV. So a high barrier or a small cross-section here doesn't show that the real capture is slow."}, "known_error": "A random sample, of 69 levels of 25 defects, was repeated in HSE06 in a cell about twice as large, at one k-point. In gaps over 2 eV the levels moved by 0.3% of the gap on average, the relaxation energies by 1.5% of their mean and the barriers by 5% of theirs. In narrower gaps those were 1.3%, 7% and 27%, the last mostly in a few cases. Cross-sections typically moved under twofold, but at worst by over 10⁵ (in Ge). By the later, fuller set of those repeats, about one in nine distances between the minima, and one in seven Huang–Rhys factors, moved by 10% or more. Searching 26 crossings in all coordinates changed their barriers by about 20% of their mean, and lowered 5 by over 0.1 eV. In a small cell, VASP's HSE06 repeated 172 sums of the two relaxation energies to 0.3% of their mean in the wider gaps, and to 0.5% in the narrower. In one more it ended in another electronic state, and was 55% higher. A barrier that rests on an extended curve is rough. Searching 61 defects again, with three times the random moves, found a lower state at 7 of their 183 stable charges (4%).", "definitions": "Q is the mass-weighted distance along the straight line from the higher charge's minimum (x = 0) to the lower's (x = 1). A charge's relaxation energy is its energy at the other's structure above its own minimum. Its phonon energy is from the cell's curvature along Q about that minimum, and its Huang–Rhys factor counts the phonons in its relaxation. A barrier on the curves is the least classical energy at which the two states meet, with the carrier at its band's edge. Tunnelling or a crossing off the line can make a real activation energy far lower, and a repulsive centre's field adds to it. Marcus's is (released − λ)²/4λ, for the mean relaxation energy λ, where the two are within twofold. A capture is inverted if it releases more than the final charge's relaxation energy. Light's energies are vertical ones, between the level and that band's edge. They're given where they lie in the gap and both charges keep the carrier on the defect, and don't show that it glows. A width is at half height, for a Gaussian. It takes one vibration along the line for all those in the cell, and so is narrower than they would give wherever soft and stiff ones both take part. A cross-section is for direct capture by many phonons alone, into one final structure, and is the coefficient over √(3kT/m), with the density-of-states mass. It leaves out capture through excited or hydrogen-like states, other vibrations, Auger capture and light, so a real one can be far larger. The carrier is taken to be in its band, though many oxides trap holes by themselves. A host's atom between the sites, with an empty site beside it, has sometimes just swung aside by about 1 Å, with its bonds whole. A small v is a vacancy.", "notes_with_values_in_HSE06_unless_they_name_another_method": ["In this host HSE06 traps a hole with no defect, about 0.18 eV from its band's edge. So a defect binds one only by as much as its level is deeper than that.", "Some of these results are doubtful; see the notes after them."], "band_gap_eV": {"HSE06": 5.29, "DD-r²SCAN": 6.01, "HISS": 6.14, "r²SCAN": 4.15}, "level_above_valence_band_eV": {"HSE06": 1.88, "DD-r²SCAN": 1.99, "HISS": 2.38, "r²SCAN": 0.79}, "distance_between_the_minima_u½Å": {"HSE06": 5.42, "DD-r²SCAN": 5.47, "HISS": 5.6, "r²SCAN": 5.27}, "longest_move_of_an_atom_Å": {"HSE06": 0.94, "DD-r²SCAN": 0.96, "HISS": 1.01, "r²SCAN": 0.88}, "part_of_each_relaxation_energy_from_ions_beyond_the_cell_eV": 0.27, "states": [{"charge": -2, "net_spin_μB": 0, "structure_in_HSE06": "One O lies between the sites, with 1 O at 1.44 Å and 3 Zr at 2.07 to 2.80 Å. A 7-fold site of Zr is empty, 3.24 Å from the O. A 3-fold site of O is empty, 1.23 Å from the O. The two empty sites are 2.07 Å apart.", "relaxation_energy_eV": {"HSE06": 2.46, "DD-r²SCAN": 2.51, "HISS": 3.23, "r²SCAN": 1.2}, "phonon_energy_meV": {"HSE06": 50, "DD-r²SCAN": 50, "HISS": 55, "r²SCAN": 46}, "Huang_Rhys_factor": {"HSE06": 47.0, "DD-r²SCAN": 48.0, "HISS": 57.0, "r²SCAN": 23.0}}, {"charge": -3, "net_spin_μB": 1, "structure_in_HSE06": "A 7-fold site of Zr is empty.", "relaxation_is_a_rough_one_from_an_extended_curve_in": "HSE06, HISS and r²SCAN", "relaxation_energy_eV": {"HSE06": 4.31, "DD-r²SCAN": 4.35, "HISS": 4.85, "r²SCAN": 4.02}, "phonon_energy_meV": {"HSE06": 30, "DD-r²SCAN": 31, "HISS": 32, "r²SCAN": 30}, "Huang_Rhys_factor": {"HSE06": 140.0, "DD-r²SCAN": 130.0, "HISS": 150.0, "r²SCAN": 130.0}}], "electron_capture": {"reaction": "v_Zr(-2) + e⁻ → v_Zr(-3)", "centre": "repulsive", "energy_released_eV": {"HSE06": 3.41, "DD-r²SCAN": 4.02, "HISS": 3.76, "r²SCAN": 3.36}, "barrier_rests_on_an_extended_curve_in": "HSE06, DD-r²SCAN and r²SCAN", "barrier_on_the_curves_eV": {"HSE06": 0.06, "DD-r²SCAN": 0.02, "HISS": 0.09, "r²SCAN": 0.03}, "Marcus's_barrier_eV": {"HSE06": 0.0, "DD-r²SCAN": 0.03, "HISS": 0.0}, "no_cross_section": "No usable electron–phonon coupling was obtained."}, "hole_capture": {"reaction": "v_Zr(-3) + h⁺ → v_Zr(-2)", "centre": "attractive", "energy_released_eV": {"HSE06": 1.88, "DD-r²SCAN": 1.99, "HISS": 2.38, "r²SCAN": 0.79}, "barrier_rests_on_an_extended_curve_in": "r²SCAN", "barrier_on_the_curves_eV": {"HSE06": 0.14, "DD-r²SCAN": 0.12, "HISS": 0.19, "r²SCAN": 0.18}, "Marcus's_barrier_eV": {"HSE06": 0.17, "DD-r²SCAN": 0.15, "HISS": 0.17}, "no_cross_section": "No usable electron–phonon coupling was obtained."}, "agreement_between_methods": {"the_level_lies": {"in the gap's lower half": "HSE06, DD-r²SCAN, HISS and r²SCAN"}, "the_lower_barrier_on_the_curves_is": {"the electron's": "HSE06, DD-r²SCAN, HISS and r²SCAN"}, "the_electron's_capture_is": {"not inverted": "HSE06, DD-r²SCAN, HISS and r²SCAN"}, "the_hole's_capture_is": {"not inverted": "HSE06, DD-r²SCAN, HISS and r²SCAN"}, "range_of_λ_among_the_hybrids_as_percent_of_its_mean": 18}, "atoms_in_HSE06": {"orbital_that_takes_the_carrier": "By Löwdin's projections at x = 0.5 and one k-point, which can make like atoms differ, it has 45% on O1 (mostly p) and 41% on O2 (mostly p), and 2% on the half of the atoms that is furthest from the defect.", "bonds_and_near_distances_that_change_most_Å_from_-2_to_-3": ["O8–O1 5.449 → 4.516", "O5–O1 4.259 → 3.432", "O1–O6 5.351 → 4.567", "O2–O1 1.445 → 2.203", "O2–Zr1 2.784 → 2.292", "Zr3–O1 2.797 → 3.197", "Zr1–O12 2.022 → 2.171", "O2–Zr2 2.423 → 2.301", "Zr1–O11 2.061 → 2.147"], "columns": "atom | place at x = 0, in Å from the defect's middle | move to x = 1, in Å | moments at x = 0 and 1, in μB | Bader charges likewise", "nearest_atoms": ["O1 | -1.33 0.55 -0.35 | 0.76 -0.36 0.42 | 0.00 0.74 | -0.73 -0.83", "O2 | -2.63 0.60 -0.97 | 0.15 0.14 0.12 | 0.00 0.19 | -0.74 -1.30", "Zr1 | -1.41 2.08 1.04 | -0.03 -0.19 -0.22 | 0.00 0.00 | 2.70 2.71", "Zr2 | -0.80 -0.55 -2.06 | -0.05 0.08 0.13 | 0.00 0.00 | 2.68 2.70", "O3 | 0.29 -2.40 1.08 | 0.04 -0.06 -0.03 | 0.00 0.01 | -1.24 -1.23", "O4 | 0.80 -1.51 -1.75 | -0.02 0.03 -0.07 | 0.00 0.01 | -1.25 -1.25", "O5 | 2.29 0.80 1.88 | -0.01 0.00 0.00 | 0.00 0.00 | -1.32 -1.32", "O6 | 3.30 -2.08 -0.84 | 0.00 0.01 0.01 | 0.00 0.00 | -1.33 -1.34", "O7 | 2.76 0.89 -0.97 | 0.01 0.00 0.00 | 0.00 0.00 | -1.32 -1.32", "O8 | 2.81 -2.00 2.10 | 0.00 0.00 0.01 | 0.00 0.00 | -1.34 -1.34", "O9 | -2.07 -1.98 -0.69 | -0.02 0.00 0.00 | 0.00 0.00 | -1.40 -1.40", "O10 | -2.96 0.71 1.77 | -0.02 -0.03 -0.01 | 0.00 0.00 | -1.41 -1.40", "O11 | -0.58 1.12 2.67 | -0.07 0.05 0.02 | 0.00 0.01 | -1.35 -1.34", "Zr3 | -3.62 -0.88 0.37 | 0.04 0.06 -0.05 | 0.00 0.00 | 2.72 2.73", "Zr4 | -3.20 2.29 -2.35 | 0.02 -0.06 0.05 | 0.00 0.01 | 2.71 2.72", "O12 | -2.54 3.44 2.03 | 0.03 -0.05 -0.04 | 0.00 0.00 | -1.39 -1.40"]}, "curves_in_HSE06": {"columns": "x | Q in u½Å | the cell's energy in eV above its own minimum, of v_Zr(-2) | of v_Zr(-3). Brackets mark a point that the curve leaves out, as one charge's electrons are changing their state there or before it, and a dash one that wasn't obtained.", "points": ["-0.44 | -2.40 | 2.634 | –", "-0.34 | -1.86 | 1.435 | –", "-0.24 | -1.31 | 0.634 | –", "-0.14 | -0.78 | 0.205 | (4.068)", "0.00 | 0.00 | 0.000 | (3.794)", "0.12 | 0.68 | 0.113 | 2.996", "0.25 | 1.36 | 0.390 | 2.086", "0.38 | 2.03 | 0.752 | 1.354", "0.50 | 2.71 | 1.136 | 0.815", "0.62 | 3.39 | 1.491 | 0.438", "0.75 | 4.07 | 1.780 | 0.191", "0.88 | 4.74 | 2.005 | 0.048", "1.00 | 5.42 | 2.187 | 0.000", "1.21 | 6.58 | (2.474) | 0.156", "1.42 | 7.67 | (2.833) | 0.593", "1.66 | 8.98 | – | 1.435", "1.86 | 10.11 | – | 2.685"]}, "repeats": {"HSE06_in_72_sites_at_one_k_point": {"note": "A relaxation energy is a rough one, from an extended curve.", "level_above_valence_band_eV": 1.9, "distance_u½Å": 5.28, "relaxation_energies_eV": [2.4, 4.35], "barriers_eV": {"electron": 0.07}}, "HSE06_in_288_sites_at_one_k_point": {"note": "A relaxation energy is a rough one, from an extended curve.", "level_above_valence_band_eV": 1.86, "distance_u½Å": 5.66, "relaxation_energies_eV": [2.45, 4.27], "barriers_eV": {"electron": 0.06, "hole": 0.16}}}, "host_crystal": {"primitive_cell_Å": ["5.1534 0.0000 -0.0098", "0.0000 5.2249 0.0000", "-0.8617 0.0000 5.2606"], "supercell_matrix": [[-1, -2, -1], [1, -2, 1], [-2, 1, 1]], "nearest_image_Å": 12.5, "means_over_directions_in_r²SCAN": {"optical_permittivity": 4.86, "static_permittivity": 20.1, "mean_longitudinal_optical_phonon_meV": 87}, "masses_of_one_band_and_valley_in_HSE06": {"electron": {"density_of_states": 3.1, "harmonic_mean": 1.4}, "hole": {"density_of_states": 3.3, "harmonic_mean": 2.6}}}, "notes_on_the_results": {"notes_with_values_in_HSE06_unless_they_name_another_method": ["This v_Zr(-2) lies 0.43 eV above the lowest that was found at that charge, and so is metastable. The level between the two charges' lowest states is at 2.30 eV from the valence band's edge.", "v_Zr(-2) is never the lowest charge (a negative U), by at least 0.04 eV: -1 and -4 are equal at 2.06 eV from the valence band's edge.", "At the other charge's structure v_Zr(-2) has a lower electronic state than the one whose values are given: by 0.88 eV in HSE06 (net spin 0 μB), 1.11 eV in DD-r²SCAN (net spin 2 μB), 1.37 eV in HISS (net spin 2 μB) and 0.59 eV in r²SCAN (net spin 2 μB).", "v_Zr(-3) is never the lowest charge (a negative U), by at least 0.29 eV: -1 and -4 are equal at 2.06 eV from the valence band's edge.", "In HSE06, DD-r²SCAN, HISS and r²SCAN an atom moves by over 0.6 Å, so one straight vibration describes the change only roughly.", "In DD-r²SCAN the carrier changes its orbital on the defect between the minima. The curves keep to one orbital, so barriers beyond that change are less sure.", "In r²SCAN the relaxation energy of v_Zr(-2) is from a calculated point that the curves leave out, where the carrier has partly spread. The extended curve passes above it, at 1.39 eV, since the spreading lowers that point and the extension can overshoot, so the hole's barrier is rough."]}, "run_times": ["HSE06 relaxation and search for lower electronic states in our DFT code, 4 runs (143 atoms): 24 to 57 s each on one H200.", "HSE06 in our DFT code: both charges' relaxations, the points of both curves, and the searches for lower electronic states, 3 runs (71 to 287 atoms): 130 to 714 s each on one H200.", "HSE06 relaxation of the perfect supercell, and band edges in the primitive cell, in our DFT code, 3 runs (72 to 288 atoms): 16 to 21 s each on one H200.", "HSE06 electron–phonon couplings with the band edges in our DFT code (143 atoms): 56 s on one H200.", "DD-r²SCAN in our DFT code: both charges' relaxations, the points of both curves, and the searches for lower electronic states (143 atoms): 301 s on one H200.", "DD-r²SCAN relaxation of the perfect supercell, and band edges in the primitive cell, in our DFT code (144 atoms): 24 s on one H200.", "HISS in our DFT code: both charges' relaxations, the points of both curves, and the searches for lower electronic states (143 atoms): 393 s on one H200.", "HISS relaxation of the perfect supercell, and band edges in the primitive cell, in our DFT code (144 atoms): 33 s on one H200.", "r²SCAN in our DFT code: both charges' relaxations, the points of both curves, and the searches for lower electronic states (143 atoms): 533 s on 32 vCPUs (AMD EPYC).", "r²SCAN relaxation of the perfect supercell, and band edges in the primitive cell, in our DFT code (144 atoms): 12 s on 32 vCPUs (AMD EPYC).", "two points in the RPA on HSE06's orbitals in our DFT code, in the small cell, 2 runs (71 atoms): 110 to 186 s each on one H200."]}